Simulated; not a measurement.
{"formula": "Sr5Al2As6", "space_group": "Pbam", "property": "surface energy and band edges", "of": {"face": "(0 1 0)", "termination": "half a plane of Sr, with Sr at 0.16 Å and As at 1.25 Å beneath it as cut"}, "method": {"name": "r²SCAN+rVV10 on a slab, with HSE06 for the band edges that are marked so", "program": "dft", "known_error": "In our tests on ten faces, ionisation energies were on average 0.4 eV off in HSE06 and 0.8 in r²SCAN, and up to 1.1 and 1.7 too low (MgO), and seven faces' affinities 0.3 and 0.4 eV off on average, and up to 0.9 and 1.2; the surface energy is untested."}, "notes": ["The band edges given are the crystal's own.", "Broken As–As bonds may be left dangling, and a face that rebonds can have a far lower energy and other band edges.", "The surface stress is rough: in our test on one face of a metal, it went from 0.8 to 1.9 N/m with the mesh and the thickness.", "The cut leaves half of one plane on each side, and a face that ends in a whole plane can have very different values.", "The cut breaks 17.6 Sr–As (3.19 to 3.40 Å) and 2.0 As–As (2.52 Å) bonds per nm², for the two new faces together.", "The slab is bare and stoichiometric. A learned potential (PET-OMat) chose its cut and starting positions, from which r²SCAN+rVV10 relaxed it, with its middle held. A reconstruction may have been missed."], "caution": "Some of these results are doubtful; see the notes after them.", "values": {"surface_energy_J_per_m2": 0.88, "ionisation_energy_eV": 2.52, "electron_affinity_eV": 2.02, "ionisation_energy_hse06_eV": 2.67, "electron_affinity_hse06_eV": 1.84, "work_function_eV": 2.66, "gap_at_face_eV": 0.0, "tensile_surface_stress_averaged_over_directions_N_per_m": -0.2, "outer_atoms_move_out_from_slab_middle_A": {"Sr": -0.41}}, "structure": {"cell": {"a": 11.975, "b": 13.699, "c": 4.267}, "sites": [["Sr", "2a", 0, 0, 0], ["Sr", "4g", 0.0879, 0.2535, 0], ["Sr", "4g", 0.1747, 0.5118, 0], ["Al", "4h", 0.1741, 0.7094, 0.5], ["As", "4g", 0.1607, 0.8096, 0], ["As", "4h", 0.0097, 0.4085, 0.5], ["As", "4h", 0.1613, 0.1005, 0.5]], "relaxed_in": "r²SCAN+rVV10", "starting_structure": "a calculated one from the Alexandria database", "slab": {"atoms": 104, "thickness_A": 27.4, "surface_cell": {"a": 8.53, "b": 11.98, "gamma": 90.0}}}, "ground_state": {"method": "r²SCAN+rVV10", "program": "dft", "energy_above_hull_meV_per_atom": 19, "magnetic_order": "none"}, "notes_on_the_results": {"notes": ["The face has states of its own at the Fermi level. Moments or a larger reconstruction could open a gap and lower the energy.", "In the slab's middle the Fermi level lies 0.1 eV under the crystal's gap. In a thick crystal, charge would pass between the face and the inside and bend the bands, so the ionisation energy and the affinity may be too low by about as much.", "HSE06 was run on a mesh that is coarse for a slab with no gap, so its band edges are less sure.", "Another cut of this face gives 0.94 J/m², as the mean of its two sides.", "The remaining notes are on the crystal's structure and ground state.", "In r²SCAN+rVV10, a gap as narrow as this crystal's is often half the real one, or less."]}, "run_times": {"this_property": ["The learned potential PET-OMat, first guess at the structure, which DFT may not use (26 atoms): 8 s on 4 vCPUs (AMD EPYC).", "The learned potential PET-OMat, screening and relaxations of candidate slabs, 4 runs: from 83 s (at most 128 atoms, 1 face) to 9.7 min (at most 128 atoms, 13 faces) on 16 vCPUs (AMD EPYC), summing to 19 min.", "r²SCAN+rVV10 relaxation in a fixed cell, 14 runs (cell with vacuum): from 37 s (52 atoms, 6 k-points, 6 steps) to 13 min (156 atoms, 6 k-points, 5 steps) on 16 vCPUs, summing to 45 min.", "r²SCAN+rVV10 single point, 29 runs: from 20 s (52 atoms, 6 k-points, cell with vacuum) to 16 min (156 atoms, 21 k-points, cell with vacuum) on 16 vCPUs, summing to 76 min.", "r²SCAN+rVV10 single point with band energies, 4 runs: from 8 s (26 atoms, 32 k-points, bands at 1 k-point) to 16 min (156 atoms, 15 k-points, bands at 9 k-points, cell with vacuum) on 16 vCPUs, summing to 29 min.", "r²SCAN+rVV10 single point with band energies (26 atoms, 24 k-points, bands at 1 k-point): 15 s on 4 vCPUs (AMD EPYC).", "HSE06 single point with band energies (26 atoms, 12 k-points, bands at 3 k-points): 64 s on 32 vCPUs (Intel Xeon).", "HSE06 single point, 5 runs (cell with vacuum): from 3.6 min to 16 min (both of those: 104 atoms, 2 k-points) on 16 vCPUs, summing to 35 min.", "Together these used 55 vCPU-hours.", "These runs were for 6 cuts of its faces together."]}}